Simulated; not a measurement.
{"material": "amorphous Ga₇₁Mg₂₉ oxide", "nominal_atomic_percent": {"Ga": 30.15, "Mg": 12.31, "O": 57.54}, "how_its_cells_were_made": "The learned potential PET-MAD-S 1.6 cooled 6 melts of about 99 atoms (starting temperature 2800 to 3200 K) at 62 to 71 K/ps, with its pressure corrected to DFT's, to 45% of their starting temperature, and then to 300 K in a few ps. VASP, in r²SCAN+rVV10 without spin, then relaxed each glass's atoms and volume at 0 K. Springs kept the hot anions from pairing. So fast a quench leaves more disorder than a real glass has, and the composition may really crystallise or unmix.", "cell": "Number 2 of 6. One cell's values scatter about the glass's.", "atoms_in_the_cell": {"Ga": 30, "Mg": 12, "O": 57}, "structure": {"method": "A learned potential's quench, last relaxed in r²SCAN+rVV10 by our DFT code.", "cubic_cell_side_angstrom": 10.624, "positions_angstrom": {"Ga": [[3.41, 9.75, 0.21], [10.22, 7.72, 9.65], [1.43, 2.82, 5.23], [2.15, 9.77, 8.2], [3.39, 4.34, 7.15], [4.88, 3.4, 2.05], [8.73, 2.88, 0.02], [1.09, 6.34, 4.22], [2.42, 7.1, 9.6], [0.99, 1.42, 9.85], [10.43, 8.04, 5.77], [8.81, 2.66, 6.08], [3.44, 6.55, 1.64], [3.09, 7.42, 6.42], [6.29, 3.1, 8.48], [7.71, 5.77, 9.57], [5.45, 8.79, 9.17], [8.13, 6.93, 4.4], [9.64, 5.76, 1.49], [10.24, 0.25, 4.59], [4.44, 2.13, 5.33], [1.09, 4.22, 10.24], [9.72, 10.51, 7.72], [4.58, 0.4, 2.72], [6.56, 0.47, 7.31], [7.94, 4.14, 3.09], [5.02, 8.13, 3.84], [1.76, 4.02, 2.61], [7.57, 5.0, 6.56], [7.69, 9.67, 2.79]], "Mg": [[0.96, 8.37, 2.18], [6.31, 0.83, 0.31], [4.91, 5.83, 9.04], [0.31, 5.2, 7.4], [3.93, 2.12, 9.72], [6.71, 7.53, 1.09], [7.84, 7.83, 7.79], [2.55, 10.28, 4.9], [6.94, 1.34, 4.1], [5.12, 5.23, 4.36], [9.18, 10.23, 0.16], [1.4, 0.85, 2.12]], "O": [[3.18, 0.29, 1.62], [1.14, 5.67, 9.17], [6.39, 0.34, 2.41], [2.2, 7.02, 2.96], [6.16, 4.45, 2.78], [5.04, 7.29, 2.2], [3.52, 4.64, 2.41], [4.26, 6.98, 5.05], [8.99, 3.74, 1.6], [10.4, 9.79, 6.14], [1.64, 2.34, 3.26], [6.92, 5.68, 5.02], [8.74, 7.44, 6.09], [1.68, 3.8, 6.87], [6.18, 7.23, 9.85], [8.95, 5.73, 3.26], [3.57, 5.94, 10.52], [3.5, 6.13, 7.65], [5.11, 2.35, 0.63], [2.76, 1.48, 5.6], [8.56, 0.1, 3.97], [3.66, 8.47, 8.86], [10.36, 2.99, 9.73], [7.01, 3.23, 6.82], [6.95, 8.26, 3.78], [1.01, 10.19, 3.57], [1.13, 8.27, 8.78], [6.73, 5.91, 7.9], [7.45, 3.9, 9.67], [5.81, 0.95, 5.71], [2.62, 9.19, 6.49], [8.15, 1.19, 10.6], [0.72, 0.52, 8.24], [10.44, 7.7, 3.94], [1.19, 6.79, 6.1], [4.34, 3.93, 5.62], [2.2, 2.76, 10.39], [2.48, 8.23, 0.68], [4.81, 2.09, 3.49], [5.79, 1.34, 8.77], [0.34, 0.33, 0.58], [8.07, 9.01, 1.19], [6.47, 9.29, 7.73], [9.34, 4.4, 6.58], [9.15, 9.25, 8.98], [5.27, 9.78, 0.08], [9.18, 6.54, 8.71], [0.77, 4.9, 1.33], [4.53, 3.8, 8.59], [10.45, 1.88, 5.46], [1.13, 4.56, 4.28], [8.04, 2.86, 4.38], [8.0, 6.1, 0.7], [4.2, 9.74, 3.98], [10.43, 7.42, 0.83], [2.87, 0.34, 9.48], [8.38, 0.99, 7.11]]}}, "density": {"method": "The volume that VASP's r²SCAN+rVV10 gave after the learned potential's quench.", "known_error": "It was 4% from the measured density (root mean square) in 45 oxide glasses and dense films.", "g_per_cm3": 4.56}, "thermal_conductivity": {"method": "Calculated by the harmonic theory of Allen and Feldman, in r²SCAN+rVV10 without spin, by our plane-wave PAW DFT code. That relaxed the cell's atoms again at its volume, to 0.003 eV/Å, and found its force constants by perturbation theory, at 500 eV and Γ. They were interpolated to 4×4×4 wavevectors, with the long-ranged forces of the Born charges. A mode's diffusivity sums its couplings to the others by the heat flux, and we gave that sum's delta function a Gaussian's standard deviation of 1.1 meV, which is four spacings of the lower half of the modes. The modes have Bose–Einstein statistics, and the structure is frozen at every temperature. Anharmonicity, the long free paths of sound waves, any electrons' heat and a film's interfaces are left out.", "known_error": "It usually reads low, and it failed its check on films. For about 55 bulk oxide glasses at room temperature, it gave a median 0.8 of the measured value, and 0.65 to 1.1 for eight in ten. About a quarter of those were measured as diffusivities, which we multiplied by our own heat capacities. For 19 oxide and nitride films the median was 0.8 too, but that range was 0.5 to 1.6, and it predicted the changes between one laboratory's films no better than assuming none. In–Zn and In–Ga–Zn oxides read 0.45 to 0.75, and no oxide of Hf or Zr could be checked. Other temperatures are nearly unchecked, and the cold values can be much lower still, as Si₃N₄'s was at 100 K.", "at_300_k_w_per_m_k": 0.933, "along_x_y_and_z_at_300_k_w_per_m_k": [0.974, 0.994, 0.832], "by_temperature_w_per_m_k": {"100 K": 0.505, "150 K": 0.684, "200 K": 0.8, "250 K": 0.879, "300 K": 0.933, "400 K": 1.0, "500 K": 1.04, "600 K": 1.06}}, "dielectric_response": {"method": "Perturbation theory in r²SCAN+rVV10 by our DFT code, on a shifted 2×2×2 mesh, with the ions' part from the harmonic modes at Γ. One soft mode can dominate that part in a cell.", "known_error": "These weren't themselves checked against measurements. In 356 oxide cells both constants were a median 2% above those of a method in VASP, whose static constant erred by about 25% against measured oxides. That one was 1.6 to 1.8 times too high for five of nine films with much La or Zr, and only 0.4 to 0.6 of the four highest measured constants, those of Nb₂O₅, SrTa₂O₆, LaLuO₃ and a bismuth borate.", "electronic_dielectric_constant": 3.31, "static_dielectric_constant": 11.0, "mean_born_charges_e": {"Ga": 2.8, "Mg": 2.05, "O": -1.91}}, "run_times": ["r²SCAN+rVV10 relaxation, perturbation theory with a field and Allen–Feldman sums in our DFT code (99 atoms): 584 s on 16 vCPUs (AMD EPYC)."]}